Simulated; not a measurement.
{"formula": "K2SO4", "space_group": "Pnma", "property": "the electronic and static permittivities, Born charges and optical vibrations at Γ", "method": {"name": "the dielectric response, starting from the crystal as relaxed in LDA", "program": "our DFT code", "run_in": "LDA", "as_run": ["Our DFT code calculated the response to a field and the vibrations at Γ by perturbation theory in LDA, for the relaxed crystal."], "by_quantity": ["birefringence: LDA, of the electrons alone, at long wavelengths; in size", "refractive index: LDA, of the electrons alone, at long wavelengths"], "in_general": "Perturbation theory gives the electronic permittivity and, except in most magnets, the Born charges. Where it can't take the ground state's functional, another stands in. Harmonic vibrations give the ions' part. Against measurements, r²SCAN's electronic permittivity was typically 5% off (HSE06's 2%), at worst 31% high or 66% low, and the top frequency 3%. Across 120 crystals, r²SCAN's static permittivity was typically 4% off below 20, and 21% above. Our DFT code gives the electrons' response and force constants. A repeat uses VASP. Our own scripts take slopes where runs give only forces or Berry phases, impose symmetry and sum rules, find the modes, and apply Gonze and Lee's formulas."}, "notes": ["Our DFT code calculated the response to a field and the vibrations at Γ by perturbation theory in LDA, for the relaxed crystal."], "structure": {"cell": {"a": 7.254, "b": 5.588, "c": 9.778}, "sites": [["K", "4c", 0.0122, 0.25, 0.2012], ["K", "4c", 0.3312, 0.25, 0.9105], ["S", "4c", 0.2676, 0.25, 0.5796], ["O", "4c", 0.1998, 0.25, 0.4362], ["O", "4c", 0.4709, 0.25, 0.5832], ["O", "8d", 0.1961, 0.0335, 0.6494]], "relaxed_in": "LDA", "starting_structure": "a measured one from the Crystallography Open Database"}, "values": {"electronic_permittivity": 2.49, "static_permittivity": 6.4, "refractive_index": 1.578, "birefringence": 0.009, "lowest_optical_vibration_at_Γ_in_cm⁻¹": 42, "highest_vibration_at_Γ_without_the_longitudinal_shift_in_cm⁻¹": 1169, "highest_vibration_at_Γ_with_the_longitudinal_shift_in_cm⁻¹": 1193}, "notes_on_the_results": {"notes": ["Electronic permittivity ε∞, with the ions held: 2.51 along a, 2.49 along b and 2.48 along c, with a mean of 2.49. Well below the gap and above the vibrations, the mean gives a refractive index of 1.578, and the birefringence is 0.009.", "Born charges in e, as means over directions: K1 +1.26, K2 +1.21, S +3.29, O1 −1.45 (principal values −2.21, −1.08 and −1.07), O2 −1.41 (principal values −2.24, −1.01 and −0.99), O3 −1.45 (principal values −2.23, −1.08 and −1.04).", "Static permittivity, with the ions free and the cell held: 5.42 along a, 7.18 along b and 6.45 along c, with a mean of 6.35. Of the 3.86 that the ions add to the mean, 0.64 comes from the vibration at 164 cm⁻¹ (kinetic energy 50% K and 43% O), 0.52 from that at 84 cm⁻¹ (88% O) and 0.47 from that at 119 cm⁻¹ (62% K and 33% O). The polar vibrations' mean frequency, weighted by what each adds and taken over inverse squares, is 138 cm⁻¹.", "Optical vibrations at Γ, without the longitudinal shift, run from 42 to 1169 cm⁻¹, and number 81. The lowest one's kinetic energy is 65% O, 25% K and 10% S, and the highest one's 55% O and 44% S. With the field that a long polar wave brings, the highest frequency in any direction is 1193 cm⁻¹."]}, "run_times": {"this_calculation": ["Our DFT code, LDA DFPT Γ-point phonons, permittivity and Born charges with their ground state (28 atoms, 24 k-points): 5.8 min on 16 vCPUs (Intel Xeon)."]}}